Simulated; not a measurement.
{"formula": "Ni5Si", "space_group": "Cmmm", "property": "surface energy and work function", "of": {"face": "(0 1 0)", "terminations": ["NiSi, with 2 Ni at 1.68 Å beneath it as cut", "2 Ni, with 2 Ni at 1.76 Å beneath it as cut"]}, "method": {"name": "r²SCAN on a slab", "program": "dft", "known_error": "In our r²SCAN tests on four faces of Fe and Ni, work functions were 0.25 to 1.0 eV too low, and Fe's mean surface energy matched measurement; other magnets' are untested."}, "notes": ["The slab was started in the crystal's magnetic order, and no other was tried at the face.", "The surface stress is rough: in our test on one face of a metal, it went from 0.8 to 1.9 N/m with the mesh and the thickness.", "The moments are sizes, for each element's outermost atoms, however deep those lie. Each is within a sphere whose radius is about 0.4 of its atom's shortest bond, so a change in that bond at the face changes the value by that alone.", "The cut breaks 32.7 Ni–Ni (2.42 to 2.44 Å) and 32.7 Ni–Si (2.42 to 2.43 Å) bonds per nm², for the two new faces together.", "The slab's two sides differ, so its energy and stress are their means, and any pair of numbers is in the order of the terminations.", "The slab is bare and stoichiometric. A learned potential (PET-OMat) chose its cut and starting positions, from which r²SCAN relaxed it, with its middle held. A reconstruction may have been missed, and no other thickness was tried."], "caution": "The crystal's structure or ground state is in some doubt; see the notes after the results.", "structure": {"cell": {"a": 3.51, "b": 10.258, "c": 3.484}, "sites": [["Ni", "2a", 0, 0, 0], ["Ni", "4i", 0, 0.3347, 0], ["Ni", "4j", 0, 0.1631, 0.5], ["Si", "2c", 0.5, 0, 0.5]], "relaxed_in": "r²SCAN", "starting_structure": "a calculated one from the Alexandria database", "slab": {"atoms": 18, "thickness_A": 15.4, "surface_cell": {"a": 3.48, "b": 3.51, "gamma": 90.0}}}, "values": {"mean_surface_energy_J_per_m2": 2.4, "work_function_eV": [4.63, 4.91], "mean_tensile_surface_stress_averaged_over_directions_N_per_m": 3.1, "outer_atoms_move_out_from_slab_middle_A": [{"Ni": 0.06, "Si": -0.15}, {"Ni": -0.04}], "moment_within_spheres_of_topmost_atoms_μB": [{"Ni": 0.03}, {"Ni": 0.95}], "their_moment_within_spheres_in_the_crystal_μB": [{"Ni": 0.42}, {"Ni": 0.42}]}, "ground_state": {"method": "r²SCAN", "program": "dft", "energy_above_hull_meV_per_atom": 28, "magnetic_order": "ferromagnetic"}, "notes_on_the_results": {"notes": ["The remaining notes are on the crystal's structure and ground state.", "DFT often gives a metal weak moments that the real one lacks, so this one's may not be real."]}, "run_times": {"this_property": ["The learned potential PET-OMat, first guess at the structure, which DFT may not use (6 atoms): 12 s on 4 vCPUs (AMD EPYC).", "The learned potential PET-OMat, screening and relaxations of candidate slabs, 3 runs (at most 96 atoms): from 39 s (1 face) to 2.7 min (13 faces) on 16 vCPUs (AMD EPYC), summing to 4.2 min.", "r²SCAN relaxation in a fixed cell (36 atoms, 48 k-points, spin-polarised, cell with vacuum, 4 steps): 70 s on 16 vCPUs (AMD EPYC).", "r²SCAN relaxation in a fixed cell, 2 runs (18 atoms, 121 k-points, spin-polarised, cell with vacuum, 4 steps): 2.3 to 3.9 min each on 4 vCPUs (Intel Xeon).", "r²SCAN single point (36 atoms, 99 k-points, spin-polarised, cell with vacuum): 2.4 min on 16 vCPUs (AMD EPYC).", "r²SCAN single point, 4 runs (spin-polarised): from 67 s (6 atoms, 4,864 k-points) to 3.9 min (6 atoms, 3,267 k-points) on 4 vCPUs, summing to 9.2 min.", "r²SCAN single point (18 atoms, 256 k-points, spin-polarised, cell with vacuum): 5 s on one H100 GPU.", "Together these used 3.1 vCPU-hours and 5 s of an H100.", "These runs were for 3 cuts of its faces together."]}}